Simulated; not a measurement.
{"formula": "NaBiS2", "space_group": "R-3m", "property": "refractive index and optical absorption", "method": {"name": "r²SCAN with spin–orbit coupling, by independent particles, with the shift that would give HSE06's gap without the coupling, and without excitons, local fields or phonons", "program": "dft", "known_error": "In our tests it missed 15 measured gaps of compounds of Tl, Pb or Bi by 0.4 eV on average, mostly too low, and eight refractive indices were 4% too high."}, "notes": ["Each transition is smeared by 0.1 eV, which limits how well an onset is placed.", "The remaining notes are on the crystal's structure and ground state.", "Without spin–orbit coupling, the gap in r²SCAN of a compound of Pb, Bi or Po can be far wider than the real one, as it is in PbTe and Bi₂Te₃.", "With spin–orbit coupling a gap in r²SCAN is usually too narrow, so it needn't be nearer the real one than the gap without."], "caution": "Some of these results are doubtful; see the notes after them.", "structure": {"cell": {"a": 4.044, "c": 20.246}, "sites": [["Na", "3a", 0, 0, 0], ["Bi", "3b", 0, 0, 0.5], ["S", "6c", 0, 0, 0.2464]], "relaxed_in": "r²SCAN", "starting_structure": "a calculated one from the Materials Project"}, "values": {"refractive_index_at_long_wavelengths": 3.02, "electronic_permittivity": 9.15, "refractive_index_at_589_nm": 3.79, "refractive_index_at_589_nm_by_polarisation": {"across c": 4.02, "along c": 3.28}, "birefringence_at_long_wavelengths": 0.287, "birefringence_at_589_nm": 0.736, "abbe_number": null, "onset_of_direct_absorption_at_1_per_μm_eV": 1.71, "onset_above_band_gap_eV": 0.2, "onset_of_direct_absorption_at_10_per_μm_eV": 2.18, "direct_absorption_at_589_nm_per_μm": 6.7, "efficiency_of_an_ideal_solar_cell_0.5_μm_thick_by_direct_absorption_percent": 24.8}, "ground_state": {"method": "r²SCAN", "program": "dft", "energy_above_hull_meV_per_atom": 0, "magnetic_order": "none"}, "notes_on_the_results": {"notes": ["Every transition is moved up by 0.30 eV, which without the coupling would make the least direct gap 2.25 eV, as in HSE06. The coupling narrows r²SCAN's least direct gap by 0.62 eV, to 1.33 eV, which the shift makes 1.63 eV. It narrows r²SCAN's band gap by 0.61 eV, and the same change turns the 2.12 eV in HSE06 into 1.51 eV.", "The absorption at 589 nm is rough: near that height above the edge, a sum on this k-mesh without the coupling is up to 40% off the converged absorption. The absorption that is given below without the coupling is the converged one.", "The polarisations' onsets lie close together: their spread, from where one reaches 1 per μm to where all do, is 0.02 eV.", "Up to 9 eV, the mean ε₂, smoothed by 0.1 eV, has peaks of 15 at 3.5 eV, 11 at 4.4 eV and 4.7 at 6.8 eV.", "Light of 589 nm lies above the direct gap, so the index there is the real part of a complex one, which we haven't tested and which can change fast with the wavelength. The mean index rises by 0.1466 from 656 to 486 nm, for an Abbe number of 19.0, which doesn't count, since the crystal absorbs at or near those wavelengths.", "Sunlight (AM1.5G) offers 28.7 mA/cm² above the band gap of 1.51 eV, of which a film 500 nm thick on a mirror, with no reflection at its front, absorbs 22.4 by direct transitions. With only the radiative loss of a perfect absorber with that gap, a film's efficiency would be 24.8%.", "Without the coupling, by the same functional and shift, absorption would reach 1 per μm at 2.55 eV, which is 0.43 eV above its band gap of 2.12 eV; the spread between polarisations would be 0.36 eV; the index at 589 nm would be 3.22; a film's efficiency would be 11.2%.", "The remaining notes are on the crystal's structure and ground state.", "Learned potentials relaxed some other structures of this formula and put them higher, and DFT didn't calculate them, so one may still be lower."]}, "run_times": {"this_property": ["r²SCAN single point (4 atoms, 108 k-points): 3 s on 4 vCPUs (AMD EPYC).", "HSE06 single point with band energies (4 atoms, 108 k-points, bands at 3 k-points): 7 s on 16 vCPUs (AMD EPYC).", "r²SCAN+SOC single point with band energies (4 atoms, 108 k-points, with a search for the band edges over many further k-points): 6 s on 16 vCPUs (AMD EPYC).", "r²SCAN+SOC single point with independent-particle optics (4 atoms, 196 k-points, 42,336-point k-mesh for the optics, 74 bands): 6.5 min on 16 vCPUs (AMD EPYC).", "r²SCAN single point with independent-particle optics (4 atoms, 196 k-points, 42,336-point k-mesh for the optics, 37 bands): 35 s on 16 vCPUs (AMD EPYC).", "r²SCAN single point with independent-particle optics (4 atoms, 196 k-points, 37 bands, k·p interpolation between the k-points): 17 s on 4 vCPUs (AMD EPYC).", "Together these used 2.0 vCPU-hours."]}}